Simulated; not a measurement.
{"formula": "Pd4CuZn3", "space_group": "I4/mmm", "property": "plasma frequency and Fermi velocity", "method": {"name": "r²SCAN", "program": "The DFT code and BoltzTraP2 26.3.1", "known_error": "In our tests on 28 metals, its plasma frequencies missed the measured ones by 13% in the median and were mostly too high, most of all in the magnets Fe and FeSn, at 1.7 and 2.6 times the measured."}, "notes": ["BoltzTraP2 interpolated the bands from 444 irreducible k-points. The sums over the Fermi surface are at 300 K, without spin–orbit coupling. The plasma frequency is Drude's, unscreened. All electrons are taken to have one mean free path λ, which isn't calculated. Correlations that make electrons heavier are left out."], "values": {"plasma_frequency_eV": 6.17, "rms_fermi_velocity_1e5_m_per_s": 7.99, "resistivity_times_mean_free_path_1e-16_ohm_m2": 11.3, "lowest_plasma_frequency_eV": 5.64, "highest_plasma_frequency_eV": 6.42, "resistivity_times_mean_free_path_along_best_axis_1e-16_ohm_m2": 9.88, "resistivity_times_mean_free_path_along_worst_axis_1e-16_ohm_m2": 15.9}, "structure": {"cell": {"a": 4.312, "c": 11.792}, "sites": [["Pd", "8g", 0, 0.5, 0.1249], ["Cu", "2a", 0, 0, 0], ["Zn", "2b", 0, 0, 0.5], ["Zn", "4e", 0, 0, 0.2477]], "relaxed_in": "r²SCAN", "starting_structure": "a calculated one from the Alexandria database"}, "ground_state": {"method": "r²SCAN", "program": "dft", "energy_above_hull_meV_per_atom": 4, "magnetic_order": "none"}, "notes_on_the_results": {"notes": ["The plasma frequency is 6.42 eV in the ab plane and 5.64 along c, with a root mean square of 6.17. On their own k-mesh, these sums have 0.31 states per eV and atom at the Fermi level.", "The resistivity times λ is 9.88 × 10⁻¹⁶ Ω m² in the ab plane and 15.9 along c, with a harmonic mean of 11.3."]}, "run_times": {"this_property": ["r²SCAN single point with band energies, 2 runs (8 atoms, 400 k-points): 17 s (bands at 87 k-points) and 24 s (bands at 180 k-points) on 4 vCPUs (AMD EPYC).", "r²SCAN single point with band energies, 3 runs (8 atoms, 400 k-points): from 13 s to 14 s (both of those: bands at 320 k-points) on 16 vCPUs (AMD EPYC), summing to 41 s.", "BoltzTraP2, band interpolation and Boltzmann transport, 3 runs (8 atoms, 6 bands): from 11 s (87 irreducible k-points) to 15 s (180 irreducible k-points) on 4 vCPUs (AMD EPYC), summing to 38 s.", "Together these used 16 vCPU-minutes."]}}